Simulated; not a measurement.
{"material": "amorphous SiO₂/largely crystalline HfO₂ with an oxide layer of 75% Lu and 25% Ga", "family": "dipole layers between amorphous silica and largely crystalline hafnia", "design": {"dopant": "Ga", "codopant": "Lu", "share": 75}, "added_cations_1e14_per_cm2": {"Ga": 1.81, "Lu": 5.44}, "method": "Learned potentials made this structure. NEP89 quenched the two films, and PET-MAD relaxed them, and then, with every mass set to 25 u, melted the middle of the stack at 5000 K, held it at 3200 K for 4.5 ps, cooled it to 1400 K in 9 ps and then to 100 K, and relaxed it. r²SCAN at 500 eV (PAW, Γ point, dipole correction) then relaxed it for up to 12 steps, towards 0.12 eV/Å. Atoms tagged 0 stayed where the potentials put them, and those tagged 2 moved as one body. The undoped stacks' and crystalline oxides' values were calculated beforehand in the DFT code, with the same PAW files. A threshold shift is the vacuum step of a blank, which is the same stack with a layer of HfO₂, less this stack's.", "check_against_measurements": "This method missed its check: for six elements, differences between mean shifts were 0.32 V off, where 0.25 was allowed and predicting no change gives 0.44. That supports a large change's direction, and not its size. The other quantities are unchecked. No measured shift was compared for Ga. No measured shift was compared for Lu.", "limits": "There is no silicon channel, gate metal or fixed charge, and the layer was put at the interface by hand. The potentials have no explicit long-range electrostatics. PET-MAD's energies favour large dipoles more than r²SCAN's do, so it probably exaggerates differences between layers. The slab's free faces can set its gap. The melt's height is fixed by an assumed volume for each oxide, which the added thickness mostly repeats.", "note": "This is one small glass. Its step scatters from glass to glass by 0.6 to 1.2 V, depending on the layer, so only the mean of many is a prediction. A state's shares are as the DFT code divides it among the atoms, and another division would give other shares.", "zero_of_the_shifts": "The blank only adds HfO₂ to HfO₂, which should shift nothing, yet its vacuum step lies 0.26 ± 0.05 V from that of the stack with no layer, for an unknown cause. So the zero of these shifts is unsure by about that much, and those from the blank were mostly more negative than the measured ones. This layer's mean shift is negative from the blank and positive from the stack with no layer, so the calculation doesn't show which way it moves a threshold.", "threshold_shift_of_all_cells_V": {"mean": -0.138, "standard_error": 0.07, "cells": 128, "mean_from_the_stack_with_no_layer": 0.127}, "r2SCAN": {"vacuum_step_hafnia_less_silica_eV": -1.188, "slab_gap_eV": 3.683, "highest_filled_state_shares": {"O": 0.96, "Si": 0.0, "Hf": 0.04, "Ga": 0.0, "Lu": 0.0}, "lowest_empty_state_shares": {"O": 0.46, "Si": 0.0, "Hf": 0.5, "Ga": 0.02, "Lu": 0.02}, "threshold_shift_V": -0.457, "largest_force_left_eV_per_angstrom": 0.316, "dopants": {"Ga": {"effective_coordination_number": 3.97, "oxygen_bond_angstrom": 1.859, "share_of_its_oxygens_on_Si": 0.12, "share_of_its_oxygens_on_Hf": 0.88}, "Lu": {"effective_coordination_number": 5.26, "oxygen_bond_angstrom": 2.224, "share_of_its_oxygens_on_Si": 0.48, "share_of_its_oxygens_on_Hf": 0.64}}, "Si_O_Si_bridges": 40, "oxygens_on_one_Si": 16, "O_O_bonds": 0}, "structure_from_the_learned_potentials": {"cell_angstrom": [10.5, 10.5, 29.0], "elements": "O Si Si O O Si Si O O Si O O Si O O O O O Si O O O O O O O O O Si O O Si O O O Si Si O O O Si O O O Si O O Si O O Si Si Si O Si O O O O Si O O Si Si Si O Si Si O O O O O O Hf O Hf Hf O O O O Hf Hf O Hf O O O O O O Hf Hf O O Hf Hf O O Hf O O Hf Hf O O O O Hf Hf O O Hf O O Hf O O O O O Hf O O Hf O Hf O Hf O O O O Hf O O O Hf O O O O Hf O O O Ga O Lu O O Lu Lu Lu O O O O Ga Lu O O Lu", "tags": "01110100000101101000111101010101000000001111011110100011100101011101100111221122212122111222121122112212222111121121112212121211122222121122112111111111111111111111", "positions_angstrom": [[0.079, 10.281, 7.697], [6.103, 1.835, 13.867], [8.083, 3.267, 11.988], [9.074, 2.149, 12.601], [1.404, 2.57, 7.493], [6.692, 3.276, 9.181], [5.028, 10.358, 7.061], [2.867, 2.865, 5.383], [10.083, 4.404, 7.717], [9.795, 4.608, 6.105], [2.537, 8.238, 8.466], [7.843, 3.096, 10.353], [1.362, 2.436, 5.872], [7.121, 5.447, 15.017], [5.625, 2.107, 9.658], [9.0, 10.304, 5.538], [8.637, 4.751, 12.356], [5.268, 10.115, 8.641], [1.043, 3.939, 8.293], [8.203, 4.44, 5.754], [8.633, 9.255, 9.512], [5.564, 7.503, 10.049], [1.388, 0.943, 11.464], [0.838, 9.22, 10.063], [4.459, 1.349, 6.758], [9.568, 9.758, 11.887], [0.972, 0.906, 5.481], [6.352, 8.099, 14.311], [0.024, 10.211, 6.06], [6.593, 2.926, 12.757], [4.045, 9.175, 6.528], [5.429, 5.878, 10.218], [6.815, 3.069, 7.537], [0.403, 8.743, 5.538], [2.076, 5.134, 7.898], [9.358, 0.05, 8.749], [3.682, 5.298, 8.12], [0.218, 3.483, 5.345], [10.279, 6.094, 5.656], [7.656, 1.917, 5.418], [5.367, 8.693, 11.211], [8.875, 7.292, 11.621], [6.391, 0.274, 13.495], [3.192, 1.294, 9.58], [0.621, 7.326, 6.278], [3.934, 5.417, 9.723], [1.324, 3.339, 9.839], [4.734, 0.746, 9.725], [6.953, 8.897, 11.629], [2.228, 7.192, 6.068], [8.489, 8.766, 11.089], [4.264, 2.882, 6.229], [7.805, 0.562, 6.283], [8.265, 0.832, 7.828], [0.222, 10.43, 10.932], [5.663, 5.464, 11.765], [6.346, 4.885, 9.294], [6.435, 10.212, 6.279], [4.238, 3.925, 7.487], [8.329, 6.178, 15.844], [4.31, 6.599, 7.367], [0.979, 6.655, 10.23], [3.308, 7.849, 7.077], [2.228, 2.162, 10.576], [1.115, 7.841, 9.178], [9.947, 0.955, 9.926], [7.058, 3.302, 5.966], [6.813, 9.606, 14.595], [0.574, 8.906, 16.334], [5.545, 3.432, 5.35], [0.199, 7.421, 7.863], [6.57, 2.116, 15.42], [4.644, 5.362, 17.699], [2.362, 5.655, 12.684], [4.306, 3.837, 22.129], [0.424, 3.84, 23.604], [4.181, 9.274, 19.233], [7.743, 8.301, 18.402], [5.721, 5.592, 21.646], [3.192, 5.587, 21.841], [2.866, 0.336, 23.652], [0.421, 0.151, 13.933], [6.969, 2.086, 23.23], [2.593, 9.245, 16.307], [8.443, 5.588, 21.842], [6.97, 9.086, 23.23], [1.764, 3.339, 18.366], [0.733, 1.028, 17.874], [9.138, 6.977, 14.653], [8.115, 7.336, 23.653], [5.675, 3.84, 23.602], [5.718, 2.09, 21.644], [0.542, 2.171, 19.586], [1.721, 9.085, 23.231], [4.378, 3.839, 19.945], [4.469, 1.96, 14.083], [1.72, 5.586, 23.232], [4.307, 7.337, 22.131], [4.486, 5.845, 14.197], [7.202, 6.598, 19.365], [1.72, 2.086, 23.23], [0.424, 0.34, 23.603], [2.897, 9.424, 14.227], [9.557, 3.837, 22.13], [9.556, 7.339, 22.13], [0.424, 7.342, 23.606], [0.47, 2.091, 21.646], [1.186, 2.65, 14.37], [9.6, 7.876, 19.277], [0.173, 9.49, 18.63], [5.462, 5.636, 19.557], [3.193, 9.086, 21.842], [7.42, 7.279, 16.722], [10.245, 8.846, 14.529], [8.116, 0.336, 23.652], [6.285, 10.237, 16.022], [8.007, 0.888, 16.623], [4.35, 7.315, 19.976], [2.865, 7.334, 23.654], [3.192, 2.089, 21.841], [0.97, 7.716, 13.381], [8.442, 9.088, 21.842], [4.57, 1.374, 16.25], [2.866, 3.836, 23.655], [4.106, 10.155, 17.313], [9.556, 0.338, 22.128], [3.236, 3.164, 16.276], [5.98, 2.246, 19.545], [10.071, 0.39, 19.992], [4.305, 0.338, 22.129], [5.674, 0.341, 23.602], [0.471, 5.592, 21.647], [8.442, 2.088, 21.84], [5.674, 7.34, 23.605], [3.106, 7.371, 13.665], [0.47, 9.09, 21.646], [6.054, 9.107, 18.704], [4.476, 0.541, 20.036], [6.971, 5.586, 23.231], [5.721, 9.09, 21.647], [3.394, 7.508, 15.808], [9.749, 3.582, 19.904], [8.116, 3.836, 23.654], [1.368, 2.347, 16.41], [8.876, 9.821, 17.597], [9.591, 1.939, 15.873], [4.378, 8.044, 12.283], [3.586, 3.818, 18.038], [9.115, 5.299, 16.929], [8.698, 5.133, 18.968], [4.807, 10.238, 11.006], [7.387, 1.525, 18.343], [0.298, 6.135, 12.078], [2.461, 0.958, 13.536], [5.338, 6.528, 15.942], [3.058, 2.689, 11.834], [8.431, 9.825, 14.801], [2.55, 0.837, 15.791], [6.908, 4.036, 19.39], [10.047, 1.792, 14.065], [4.013, 4.376, 12.788], [2.162, 9.014, 18.498], [4.824, 2.333, 17.935], [7.286, 6.397, 13.056]]}, "structure_after_r2SCAN": {"cell_angstrom": [10.5, 10.5, 29.0], "elements": "O Si Si O O Si Si O O Si O O Si O O O O O Si O O O O O O O O O Si O O Si O O O Si Si O O O Si O O O Si O O Si O O Si Si Si O Si O O O O Si O O Si Si Si O Si Si O O O O O O Hf O Hf Hf O O O O Hf Hf O Hf O O O O O O Hf Hf O O Hf Hf O O Hf O O Hf Hf O O O O Hf Hf O O Hf O O Hf O O O O O Hf O O Hf O Hf O Hf O O O O Hf O O O Hf O O O O Hf O O O Ga O Lu O O Lu Lu Lu O O O O Ga Lu O O Lu", "tags": "01110100000101101000111101010101000000001111011110100011100101011101100111221122212122111222121122112212222111121121112212121211122222121122112111111111111111111111", "positions_angstrom": [[0.079, 10.281, 7.697], [6.512, 2.065, 13.589], [8.436, 3.482, 11.733], [9.56, 2.475, 12.311], [1.404, 2.57, 7.493], [6.8, 3.303, 9.168], [5.028, 10.358, 7.061], [2.867, 2.865, 5.383], [10.083, 4.404, 7.717], [9.795, 4.608, 6.105], [2.537, 8.238, 8.466], [8.135, 3.25, 10.129], [1.362, 2.436, 5.872], [7.551, 5.825, 14.895], [5.87, 2.055, 9.725], [9.0, 10.304, 5.538], [8.807, 4.992, 12.18], [5.268, 10.115, 8.641], [1.043, 3.939, 8.293], [8.203, 4.44, 5.754], [8.727, 9.246, 9.506], [5.638, 7.447, 10.099], [1.558, 1.037, 11.343], [0.915, 9.286, 10.04], [4.459, 1.349, 6.758], [9.685, 9.906, 11.877], [0.972, 0.906, 5.481], [6.71, 8.408, 14.127], [0.024, 10.211, 6.06], [7.004, 3.098, 12.482], [4.045, 9.175, 6.528], [5.367, 5.817, 10.284], [6.815, 3.069, 7.537], [0.403, 8.743, 5.538], [2.076, 5.134, 7.898], [9.358, 0.05, 8.749], [3.682, 5.298, 8.12], [0.218, 3.483, 5.345], [10.279, 6.094, 5.656], [7.656, 1.917, 5.418], [5.442, 8.767, 11.11], [8.85, 7.485, 11.744], [6.866, 0.523, 13.234], [3.358, 1.5, 9.526], [0.621, 7.326, 6.278], [3.89, 5.449, 9.714], [1.359, 3.401, 9.832], [4.828, 0.811, 9.709], [6.988, 9.16, 11.42], [2.228, 7.192, 6.068], [8.555, 8.92, 11.108], [4.264, 2.882, 6.229], [7.805, 0.562, 6.283], [8.265, 0.832, 7.828], [0.343, 10.538, 10.87], [5.552, 5.39, 11.816], [6.313, 4.856, 9.349], [6.435, 10.212, 6.279], [4.238, 3.925, 7.487], [8.817, 6.54, 15.651], [4.31, 6.599, 7.367], [0.956, 6.742, 10.305], [3.308, 7.849, 7.077], [2.368, 2.318, 10.534], [1.115, 7.868, 9.186], [9.986, 0.999, 9.877], [7.058, 3.302, 5.966], [7.208, 9.903, 14.39], [0.993, 9.303, 16.22], [5.545, 3.432, 5.35], [0.199, 7.421, 7.863], [7.023, 2.432, 15.111], [5.131, 5.827, 17.448], [2.351, 5.877, 13.082], [4.952, 4.334, 21.871], [1.07, 4.336, 23.345], [4.682, 9.708, 19.054], [8.229, 8.734, 18.171], [6.368, 6.088, 21.388], [3.838, 6.083, 21.583], [3.512, 0.832, 23.393], [0.788, 0.516, 13.829], [7.616, 2.582, 22.971], [3.001, 9.648, 16.206], [9.089, 6.084, 21.583], [7.617, 9.582, 22.971], [2.304, 3.787, 17.936], [1.246, 1.465, 17.62], [9.761, 7.249, 14.531], [8.761, 7.832, 23.395], [6.321, 4.336, 23.343], [6.365, 2.586, 21.386], [1.162, 2.643, 19.327], [2.367, 9.581, 22.973], [4.959, 4.291, 19.737], [4.884, 2.117, 13.863], [2.367, 6.082, 22.974], [4.954, 7.834, 21.872], [4.839, 6.15, 14.156], [7.701, 7.036, 19.113], [2.367, 2.583, 22.971], [1.071, 0.836, 23.344], [3.225, 9.679, 14.14], [10.204, 4.333, 21.871], [10.203, 7.835, 21.871], [1.07, 7.838, 23.347], [1.116, 2.587, 21.388], [1.688, 3.016, 14.055], [10.085, 8.332, 19.114], [0.648, 9.935, 18.462], [5.977, 6.055, 19.321], [3.839, 9.582, 21.583], [7.976, 7.729, 16.478], [10.643, 9.206, 14.401], [8.762, 0.832, 23.394], [6.641, 10.6, 15.772], [8.474, 1.276, 16.332], [4.906, 7.76, 19.738], [3.512, 7.83, 23.396], [3.838, 2.585, 21.582], [1.294, 8.173, 13.152], [9.088, 9.584, 21.583], [5.106, 1.645, 16.023], [3.513, 4.332, 23.397], [4.552, 10.551, 17.146], [10.202, 0.834, 21.87], [3.624, 3.784, 15.668], [6.351, 2.731, 19.245], [10.633, 0.918, 19.756], [4.952, 0.834, 21.87], [6.32, 0.838, 23.344], [1.118, 6.088, 21.389], [9.089, 2.584, 21.581], [6.32, 7.837, 23.346], [3.312, 7.606, 13.679], [1.117, 9.587, 21.387], [6.504, 9.471, 18.389], [5.059, 1.018, 19.768], [7.617, 6.082, 22.973], [6.367, 9.586, 21.388], [3.76, 7.869, 15.773], [10.387, 4.053, 19.64], [8.763, 4.332, 23.396], [1.803, 2.732, 16.113], [9.337, 10.316, 17.448], [10.081, 2.359, 15.616], [4.553, 8.119, 12.261], [4.032, 4.357, 17.423], [9.601, 5.676, 16.75], [9.218, 5.579, 18.777], [4.756, 10.29, 10.987], [7.631, 1.926, 17.938], [0.33, 6.419, 12.254], [2.849, 1.103, 13.303], [5.793, 7.052, 15.76], [3.198, 2.878, 11.786], [8.809, 10.125, 14.698], [3.053, 1.248, 15.591], [7.436, 4.463, 19.094], [10.513, 2.2, 13.789], [3.8, 4.39, 13.391], [2.635, 9.476, 18.373], [5.135, 2.844, 17.586], [7.188, 6.409, 12.871]]}, "run_times": ["melt and quench of 2 cells with the learned potential PET-MAD, 64 runs (164 atoms): 2,304 to 6,166 s each on 4 vCPUs (AMD EPYC, Intel Xeon).", "r²SCAN relaxation, 128 runs (164 atoms): 111 to 1,505 s each on 16 vCPUs (AMD EPYC, Intel Xeon).", "HSE06 single point, 4 runs (164 atoms): 470 to 1,416 s each on 16 vCPUs (AMD EPYC, Intel Xeon)."]}